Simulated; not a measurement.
{"formula": "ScNiP", "space_group": "P2_1/m", "property": "relaxed structure and formation energy", "method": {"name": "r²SCAN", "program": "dft", "known_error": "On compounds other than oxides and halides in our tests, it missed measured formation enthalpies by 0.06 eV per atom and volumes by 1.6% on average. Its competing phases and elements may have used any of our builds. Put on one zero, their energies agreed within 0.13 meV per atom in nine of ten, but about one magnetic run in fifty ended in another state."}, "notes": ["A learned potential took the relaxation's first steps, and DFT finished it. No distortion of lower symmetry was looked for, except any that an order of spins or orbitals brings, so the crystal may be unstable against one.", "The hull is built from a list of measured and predicted phases of these elements, in the same method. Most of those were relaxed by a learned potential and then loosely by DFT, which in a few left the potential's cell as it was.", "In our tests the cohesive energies of 22 transition metals missed by 0.4 eV per atom on average, and a compound carries its elements' errors in proportion.", "The states at the Fermi level are averaged over about 0.1 eV.", "A label such as Sc1 counts that element's sites, in the structure's order.", "The formation energy is relative to hcp Sc (ferromagnetic in r²SCAN, unlike the real metal; the moments lower that metal by about 40 meV per Sc atom), ferromagnetic fcc Ni and black P (measured enthalpies usually start from red P or else from white P, which lies higher)."], "values": {"formation_energy_eV_per_atom": -1.271, "energy_above_hull_meV_per_atom": 10, "cohesive_energy_eV_per_atom": 5.29, "band_gap_eV": 0.0, "states_at_fermi_level_per_eV_per_atom": 0.18, "unenhanced_sommerfeld_coefficient_mJ_per_K2_per_mol_of_atoms": 0.43, "density_g_per_cm3": 5.4, "volume_Å3_per_atom": 13.81, "magnetic_order": "none", "dimensions_of_bonding": 3, "is_polar": false, "nearest_neighbours_Å": {"Ni–P": 2.32, "Sc–P": 2.57}, "neighbours": {"Sc1": "5 P (3 at 2.64 and 2 at 2.66 Å), 5 Ni (2 at 2.80, 1 at 2.92 and 2 at 2.95 Å) and 5 Sc (1 at 3.23, 3 at 3.24 and 1 at 3.31 Å) [1 more P at 3.55 Å]", "Sc2": "5 P (2 at 2.65 and 3 at 2.66 Å), 6 Ni at 2.80 to 3.03 Å and 4 Sc (2 at 3.18, 1 at 3.23 and 1 at 3.31 Å) [1 more P at 3.58 Å]", "Sc3": "5 P (1 at 2.57, 2 at 2.65 and 2 at 2.67 Å), 7 Ni at 2.74 to 2.97 Å and 3 Sc (2 at 3.23 and 1 at 3.24 Å) [1 more P at 3.39 Å]", "Ni1": "4 P (1 at 2.37, 2 at 2.38 and 1 at 2.44 Å), 1 Ni at 2.58 Å and 7 Sc at 2.80 to 3.03 Å [NiP₄ tetrahedron, angles 97 to 115°]", "Ni2": "4 P (1 at 2.36, 1 at 2.38 and 2 at 2.39 Å), 3 Ni (1 at 2.58 and 2 at 2.66 Å) and 5 Sc (1 at 2.80, 2 at 2.81 and 2 at 2.89 Å) [NiP₄ tetrahedron, angles 99 to 116°]", "Ni3": "4 P (2 at 2.32, 1 at 2.37 and 1 at 2.38 Å), 2 Ni at 2.73 Å and 6 Sc at 2.74 to 2.95 Å [NiP₄ tetrahedron, angles 100 to 116°]", "P1": "4 Ni (2 at 2.32, 1 at 2.37 and 1 at 2.44 Å) and 5 Sc (3 at 2.64 and 2 at 2.67 Å)", "P2": "5 Ni (1 at 2.36, 2 at 2.38 and 2 at 2.39 Å) and 4 Sc (1 at 2.57 and 3 at 2.66 Å)", "P3": "3 Ni (1 at 2.37 and 2 at 2.38 Å) and 6 Sc (4 at 2.65 and 2 at 2.66 Å) [PNi₃Sc₆ tricapped trigonal prism]"}, "lowest_mixture_of_other_formulas": [{"formula": "Sc2NiP2", "space_group": "P6_3/mmc", "share_of_atoms": 0.595, "formation_energy_eV_per_atom": -1.426, "structure_is_from": "Alexandria"}, {"formula": "Sc3Ni7P4", "space_group": "C2/m", "share_of_atoms": 0.333, "formation_energy_eV_per_atom": -0.986, "structure_is_from": "Alexandria"}, {"formula": "ScNi2", "space_group": "Fd-3m", "share_of_atoms": 0.071, "formation_energy_eV_per_atom": -0.488, "structure_is_from": "the Materials Project"}], "energy_above_that_mixture_meV_per_atom": -59}, "structure": {"cell": {"a": 6.235, "b": 3.739, "c": 10.663, "beta": 89.98}, "sites": [["Sc", "2e", 0.0187, 0.25, 0.1236], ["Sc", "2e", 0.1588, 0.25, 0.4226], ["Sc", "2e", 0.519, 0.25, 0.2051], ["Ni", "2e", 0.1444, 0.25, 0.7062], ["Ni", "2e", 0.5061, 0.25, 0.5888], ["Ni", "2e", 0.6435, 0.25, 0.9591], ["P", "2e", 0.2682, 0.25, 0.9232], ["P", "2e", 0.7331, 0.25, 0.4112], ["P", "2e", 0.7711, 0.25, 0.7491]], "relaxed_in": "r²SCAN", "before_relaxation": {"source": "a calculated one from the Alexandria database", "space_group": "P2_1/m", "cell": {"a": 6.269, "b": 3.749, "c": 10.732, "beta": 90.02}, "sites": [["Sc", "2e", 0.0205, 0.25, 0.123], ["Sc", "2e", 0.1578, 0.25, 0.422], ["Sc", "2e", 0.5208, 0.25, 0.206], ["Ni", "2e", 0.1432, 0.25, 0.7058], ["Ni", "2e", 0.5062, 0.25, 0.5891], ["Ni", "2e", 0.6434, 0.25, 0.9593], ["P", "2e", 0.2669, 0.25, 0.9219], ["P", "2e", 0.7342, 0.25, 0.4122], ["P", "2e", 0.7704, 0.25, 0.7494]]}}, "notes_on_the_results": {"notes": ["Through its 5 P, Sc1 shares edges with 7 Sc and 5 Ni, and corners with 8 Sc (Sc–P–Sc 135 to 140°) and 8 Ni. Through its 5 P, Sc2 shares edges with 6 Sc and 6 Ni, and corners with 7 Sc (Sc–P–Sc 124 to 140°) and 9 Ni. Through its 5 P, Sc3 shares edges with 5 Sc and 7 Ni, and corners with 11 Sc (Sc–P–Sc 124 to 138°) and 5 Ni. Through its 4 P, Ni1 shares edges with 7 Sc and 1 Ni, and corners with 5 Sc and 11 Ni (Ni–P–Ni 104 to 145°). Through its 4 P, Ni2 shares edges with 5 Sc and 3 Ni, and corners with 8 Sc and 8 Ni (Ni–P–Ni 103 to 145°). Through its 4 P, Ni3 shares edges with 6 Sc and 2 Ni, and corners with 9 Sc and 7 Ni (Ni–P–Ni 108 to 126°).", "The crystal lies 10 meV per atom above another structure of this formula, one from the Materials Project in space group Pnma. That structure has a formation energy of −1.281 eV per atom and 13.8 Å³ per atom, and is listed with 12 atoms in its primitive cell. On its own mesh of k-points, that structure's gap is zero in r²SCAN. The Materials Project or the COD lists a sample in that space group.", "No lower state came from starting with parallel spins.", "It has no gap, as the valence and conduction bands overlap, by at least 0.37 eV."]}, "run_times": {"relaxation_and_ground_state": ["The learned potential PET-OMat, first guess at the structure, which DFT may not use (18 atoms): 7 s on 4 vCPUs (AMD EPYC).", "r²SCAN single point (18 atoms, 40 k-points, spin-polarised): 37 s on 4 vCPUs (Intel Xeon).", "r²SCAN single point, 4 runs (18 atoms): from 7 s (144 k-points, light settings) to 38 s (336 k-points) on 16 vCPUs, summing to 73 s.", "r²SCAN relaxation (18 atoms, 150 k-points, 5 steps): 23 s on 16 vCPUs (Intel Xeon).", "r²SCAN single point with band energies, 3 runs (18 atoms, 180 k-points): from 8 s (bands at 19 k-points) to 18 s (bands at 257 k-points) on 16 vCPUs (AMD EPYC), summing to 39 s.", "Together these used 39 vCPU-minutes."]}}